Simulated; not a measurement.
{"fragment": "CH2NC", "formula": "C2H2N", "face": "Cu(111)", "about": "Part of a network of reactions for the thermal atomic layer deposition of Cu on itself. The slab was cut from the crystal at rev-vdW-DF2's lattice (a = 3.608 Å), and is 6.2 Å thick, with its lowest 50% of atoms held. In rev-vdW-DF2's tests of this slab with Cl, CO and an adatom, a finer k-mesh than the energies' moved an energy of adsorption by up to 0.02 eV (1.4%), a wider cell (where the site was the same) by 0.03 eV (2.2%), and more held layers by 0.04 eV (3.0%), where the percentages are of those energies' mean size.", "method": "Plane-wave PAW DFT. rev-vdW-DF2 made the structures and vibrations, from starts that learned potentials proposed, and r²SCAN+rVV10, optB88-vdW and RPBE are single points on those structures. optB88-vdW is close kin to rev-vdW-DF2, so their agreement shows little, and RPBE has no dispersion, so it binds large fragments too weakly. A star marks what is adsorbed. Each fragment is alone in its cell on a clean face, where a film that grows is crowded and rough. Energies are electronic, with no zero-point energy unless they say so. The slab is Cu64, with its lowest 32 atoms held, in a cell of 0.90 nm² by 25 Å, with a dipole correction. Its k-mesh is 2×2 shifted for structures and 4×4 shifted for energies, which are extrapolated from a Gaussian smearing of 0.2 eV. Each energy had a search for lower electronic states. rev-vdW-DF2's also tested for a magnet, and the other methods have spin only where it found one. Free molecules and solids were relaxed in rev-vdW-DF2 too, in cells and meshes of their own, and each method has one cutoff for them and the slab. Atoms count as bonded within 1.22 times the sum of their covalent radii plus 0.1 Å, and hollows of different stacking aren't told apart. Wavenumbers are with the slab held still, so by the reduced mass the stretch of a bond to one of its atoms is too low, by up to about half where that atom is much the lighter.", "search": "The learned potential PET-MAD relaxed 112 starts, which were made by docking it at random sites. It then tried 64 changes to the lowest. Another learned potential relaxed 144 more starts. DFT relaxed 5 of the proposed structures.", "known_errors": ["Against 9 binding energies of H, O and small molecules on Ru, Rh and Ir, derived from measurements, the mean absolute error was 0.33 eV (29% of the mean size) in rev-vdW-DF2, 0.49 (43%) in r²SCAN+rVV10, 0.33 (29%) in optB88-vdW and 0.29 (25%) in RPBE. In rev-vdW-DF2, all of them were too strong. RPBE's error is mostly that of NH₃ and two alkanes, which it binds too weakly or not at all. In rev-vdW-DF2, 7 differences between them of over 0.2 eV (0.61 on average) were 25% off, and 100% had the right sign. So rev-vdW-DF2 missed our pass mark (0.2 eV and 25%, with differences under 50% off and 85% right in sign). Trends between faces are barely tested. No measured case had a halogen, a precursor or a large ligand, or was on Mo or a compound.", "A random 75 early fragments were searched again, about three times as hard and from another seed. In rev-vdW-DF2 that found a state over 0.1 eV lower (3% of a mean formation energy) in 6 of them, by at most 0.8 eV. The larger ones among them had had about 50 to 65 starts on PET-MAD, where later ones have 112."], "first_starts_that_became_something_else_on_PET-MAD": {"cyclo[CCH2N]*": 2}, "formation_energy_eV": {"reaction": "2 CH4(g) + NH3(g) → CH2NC* + 4.5 H2(g)", "rev-vdW-DF2": 4.19, "r²SCAN+rVV10": 4.54, "optB88-vdW": 4.13, "RPBE": 4.9, "range": "0.77 eV, 17% of their mean size (0.41 eV without RPBE)", "signs": "agree"}, "in_rev-vdW-DF2": {"bonded": "C to 3 Cu", "bonds_to_the_slab_Å": {"C1–Cu(s)": [1.96, 1.96, 2.15]}, "own_bonds_Å": {"C1–N2": 1.23, "N2–C3": 1.28, "C3–H4": 1.09, "C3–H5": 1.09}, "bader_charge_e": -0.36, "bader_charges_e": {"C1": 0.32, "N2": -1.38, "C3": 0.56, "H4": 0.07, "H5": 0.07}, "work_function_eV": {"clean": 5.02, "with_it": 4.32}, "d_band_centre_of_the_bonded_atoms_when_clean_eV": -2.44, "largest_move_of_a_slab_atom_Å": 0.09, "wavenumbers_cm-1": "50 84 136 244 251 287 303 526 710 1089 1203 1442 1845 3014 3112", "poses_and_their_eV_above_it_on_the_structures_mesh": [["C to 3 Cu", 0.0], ["C to 3 Cu", 0.02], ["C to 3 Cu; C to 1 Cu", 0.24], ["C to 3 Cu; C to 1 Cu", 0.26]], "structure_Å": "C1 0.00 0.00 1.39; N2 -0.10 0.06 2.62; C3 -0.25 0.15 3.89; H4 -1.12 0.65 4.30; H5 0.50 -0.29 4.55; Cu(s) -0.20 -1.43 0.07; Cu(s) -1.45 0.84 0.05; Cu(s) 1.14 0.89 0.06"}, "run_times": ["a search for a fragment's poses with the learned potential PET-MAD (69 atoms): 307 s on 16 vCPUs (AMD EPYC).", "relaxations with a learned potential, and not DFT (69 atoms): 18 s on one shared H100.", "rev-vdW-DF2 relaxation of a slab, 6 runs (64 to 69 atoms): 33 to 354 s each on 16 vCPUs (AMD EPYC, Intel Xeon).", "rev-vdW-DF2 single point on a slab, with a search for lower electronic states, 3 runs (64 to 69 atoms): 22 to 409 s each on 16 vCPUs (AMD EPYC).", "r²SCAN+rVV10 single point on a slab, with a search for lower electronic states, 2 runs (64 to 69 atoms): 210 to 630 s each on 16 vCPUs (AMD EPYC).", "optB88-vdW single point on a slab, with a search for lower electronic states, 2 runs (64 to 69 atoms): 73 to 250 s each on 16 vCPUs (Intel Xeon).", "RPBE single point on a slab, with a search for lower electronic states, 2 runs (64 to 69 atoms): 50 to 52 s each on 16 vCPUs (AMD EPYC).", "rev-vdW-DF2 force constants of an adsorbate by finite differences in the DFT code (69 atoms): 407 s on 16 vCPUs (AMD EPYC)."]}